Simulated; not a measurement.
{"formula": "GeO2", "space_group": "P3_121", "property": "point defect", "of": {"defect": "Ga on Ge's site"}, "method": {"name": "r²SCAN supercell at one k-point, searched from several starting structures in PBEsol, corrected for its size, and set against HSE06's band edges, with the energies of the states that are stable or nearly so from a larger supercell of 162 atoms", "program": "VASP 6.6.1, with our DFT code for the band edges and the permittivity, and pydefect 0.10.1 for the correction", "known_error": "Twenty-four acceptors' levels were 0.26 eV from measured ones on average, and mostly too deep, and localised holes were up to 0.8 eV too deep; formation energies were 0.5 eV off for Schottky and Frenkel pairs, nearly all in halides, and a like calculation of neutral oxygen vacancies was 0.8 eV off; those tests had no larger supercell, with which 21 acceptors' error fell from 0.22 to 0.16 eV."}, "notes": ["Charges from +3 to −1 were calculated, in a supercell of 72 atoms whose images lie 10.0 Å apart. There, at one mean-value k-point, away from Γ, VASP relaxed 28 defect structures with PBEsol, and then, with r²SCAN, the best at each charge that the defect held. A relaxation stops, often at its first step in the second functional, once it is predicted to gain under 4 meV more in the first or 8 meV in the second, and that gain is counted. One that runs out of steps may have up to 50 meV left. The size correction (after Kumagai and Oba) uses a static permittivity of 5.9 to 6.0 by axis.", "The remaining notes are on the crystal's structure and ground state.", "A real form can lie above another if it is made at high pressure or temperature. DFT can also misrank two forms, as r²SCAN puts rutile above anatase, and hcp Co above bcc.", "The gap in r²SCAN is typically 20 to 30% too narrow, by our tests."], "caution": "Some of these results are doubtful; see the notes after them.", "structure": {"cell": {"a": 4.988, "c": 5.676}, "sites": [["Ge", "3a", 0.4511, 0, "1/3"], ["O", "6c", 0.093, 0.6969, 0.4233]], "relaxed_in": "r²SCAN", "starting_structure": "a measured one from the Crystallography Open Database"}, "values": {"host_band_gap_eV": 5.46, "stable_charges": [3, 0, -1], "transition_levels": [{"charges": "+3/0", "above_valence_band_eV": null, "below_conduction_band_eV": null}, {"charges": "0/-1", "above_valence_band_eV": 2.24, "below_conduction_band_eV": 3.23, "kind": "hole localised at the defect"}], "formation_energy_with_fermi_level_at_valence_band_top_eV": {"+3": -1.24, "+2": 0.6, "0": 2.14, "-1": 4.38}, "formation_energy_with_fermi_level_in_mid_gap_eV": 1.64, "growth_for_these_energies": {"favours_the_defect": "most", "chemical_potentials_from_elements_at_0_K_eV": {"Ga": -3.61, "Ge": -3.08}, "in_equilibrium_with": ["O₂ gas at 1000 K and 1 bar", "solid Ga₄GeO₈ from the Materials Project"]}, "unpaired_electrons": {"+3": 2, "0": 1, "-1": 0}, "capture_of_a_carrier": {"charge_before": 0, "captures": "electron", "zero_phonon_line_eV": 3.23, "relaxation_energy_eV": 1.24, "mean_phonon_energy_meV": 59, "huang_rhys_factor": 21.0, "classical_barrier_to_nonradiative_capture_eV": 0.8, "emission_peak_if_radiative_eV": 1.99, "emission_width_at_300_K_eV": 0.7}}, "ground_state": {"method": "r²SCAN", "program": "our DFT code", "energy_above_hull_meV_per_atom": 58, "magnetic_order": "none"}, "notes_on_the_results": {"notes": ["Aligned by the mean electrostatic potential, HSE06's valence-band top lies 0.86 eV below r²SCAN's, and its conduction-band bottom 0.37 eV above r²SCAN's, whose gap is 4.23 eV with the supercell's settings. Unless it is said below, a deep level stays put while those edges move, so its depth changes by that edge's shift.", "With r²SCAN, VASP also relaxed the states that are stable or nearly so in a larger supercell, of 162 atoms whose images lie 14.3 Å apart, and corrected them likewise. That changed their energies by +1.15 eV at +3, +0.30 eV at +2, −0.08 eV at +1, −0.02 eV at 0 with the hole trapped and 0.00 eV at −1. The results include those changes, while the structures, the relaxation that follows a capture and any other state's energy are the first cell's. Counting from the valence-band top, the first cell alone gave (+3/0) unsettled at 1.51 eV; (0/−1) at 2.22 eV.", "The level (+3/0) isn't settled, since if the localised hole comes out too deep, it comes out too near the valence band. The crossing (+3/−1) doesn't depend on that, and lies 1.40 eV above the valence-band top. At the level (0/−1) the hole is localised on a single O (one with 1 Ga and 1 Ge neighbours). Its energy is taken from the orbital that it empties, in the distorted cell with that orbital filled, since r²SCAN would spread it out, and moves with the valence-band top from r²SCAN to HSE06.", "At a charge of −1, it has 4 O at 1.84 Å, where Ge had 4 O at 1.75 Å. At a charge of +3, with two unpaired electrons and 99% of the atoms' spin on two O, it has 4 O at 1.77 to 2.05 Å, where Ge had 4 O at 1.75 Å, and lies 2.0 Å off the site, and one O atom has moved 1.4 Å off its site. At a charge of 0 the defect has the localised hole. 84% of its orbital is on one O. The O's bond to Ge, of 1.73 Å, lengthens by 0.10 Å, and its bond to Ga, of 1.85 Å, lengthens by 0.15 Å.", "At a charge of 0 the defect can capture an electron from the conduction-band bottom, which frees 3.23 eV. The atoms then move, by 2.8 amu^½ Å in mass-weighted distance, and give 1.24 eV to phonons, so the emission peaks at 1.99 eV. Of that relaxation, 0.33 eV is the correction for the cell's size, mostly for the ions' polarisation beyond it. The motion and its forces are only those within the cell. By the forces that set off that motion, the phonons' mean energy is 59 meV, and so the Huang–Rhys factor is 21. That makes the band 0.64 eV wide at half its height in the cold, and 0.70 eV at 300 K. The two states' parabolas cross 0.80 eV up, which is the classical barrier to capture without light. Any error in HSE06's gap passes into these energies. Stiff modes rule the phonons' mean energy, so the Huang–Rhys factor is a lower bound. In our tests in GaN, this method's emission peaks were 0.15 to 0.9 eV too low.", "By this method a hole also traps itself in the perfect crystal, by 0.81 eV, so no more than the rest of its depth binds it to the defect.", "These numbers aren't settled, and are only for information. Counted from the valence-band top, the runs put the level (+3/0) at 1.13 eV.", "With the Fermi level at the valence-band top, the formation energy is 2.04 eV at a charge of +1. By these runs that charge is never stable.", "O₂ is taken as no richer than at 1000 K and 1 bar, and all else is at 0 K. With the Fermi level less than 0.41 eV above the valence-band top, or less than 1.09 eV below the conduction-band bottom, its energy is below zero, so it would form until it had pushed the Fermi level back.", "Each charge's spin was chosen in PBEsol, at a k-point that splits degenerate levels, so a higher one may be the true one. At a charge of +3 it has moved so far that it is really an interstitial beside a vacancy. At a charge of +3 the larger supercell changed the energy by far more than is usual, so the two cells may have relaxed to different structures, and the energies and levels there are less sure. Only the nearest neighbours are listed, so longer bonds may be left out. HSE06 often makes so wide a gap too narrow, by a few tenths of an eV or, in the widest, by over 2 eV, so levels may lie further from one edge or both than is given, and one just inside the true gap may be missed. The edges' error also passes into the formation energies of charged states, and of those with a shallow or localised carrier.", "The remaining notes are on the crystal's structure and ground state.", "The crystal lies 58 meV per atom above another structure of this formula, one from the Materials Project in space group P4_2/mnm."]}, "run_times": {"this_property": ["Our DFT code, r²SCAN single point (9 atoms, 100 k-points): 4 s on 4 vCPUs (AMD EPYC).", "Our DFT code, HSE06 single point with band energies (9 atoms, 4×4×4 k-mesh, bands at 3 k-points): 20 s on 16 vCPUs (AMD EPYC).", "Our DFT code, r²SCAN single point with band energies (9 atoms, 144 k-points, bands at 4 k-points): 5 s on 4 vCPUs (AMD EPYC).", "Our DFT code, r²SCAN DFPT Γ-point phonons, permittivity and Born charges with their ground state (9 atoms, 100 k-points, 100-point k-mesh for the density and further k-points of its own for the field's response): 9 s on 16 vCPUs (AMD EPYC).", "pydefect, finite-size charge corrections, 41 runs: 2 to 3 s each on 4 vCPUs, summing to 97 s.", "Its runs, timed or not, include those on the perfect crystal, and any on an element, but not those behind its hull of competing phases."]}}